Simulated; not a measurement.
{"formula": "CaAl2O(BO3)2", "space_group": "R32", "property": "elastic stiffness", "method": {"name": "r²SCAN, from the stresses under strains of about 1% with the atoms relaxed, at 0 K", "program": "dft", "known_error": "In our tests of r²SCAN on semiconductors and insulators without moments, the bulk modulus was typically 6% from the measured one (167 crystals), and the shear modulus 4%, mostly too high (57)."}, "notes": ["The constants are the independent ones, in Voigt's notation, with x along a and y in the plane of a and b.", "The first three moduli are a polycrystal's, as Hill's means of Reuss's and Voigt's bounds, and they give the sound speeds and the Debye temperature. The hydrostatic bulk modulus is a single crystal's, in the limit of zero pressure. The minimum conductivity is Cahill's estimate of what vibrations alone would carry in the same solid fully disordered, at high temperature, and isn't the crystal's.", "An elastically stable crystal can still have unstable vibrations.", "The remaining notes are on the crystal's structure and ground state.", "The gap in r²SCAN is typically 20 to 30% too narrow, by our tests."], "caution": "Some of these results are doubtful; see the notes after them.", "structure": {"cell": {"a": 4.802, "c": 23.599}, "sites": [["Ca", "3a", 0, 0, 0], ["Al", "6c", 0, 0, 0.4289], ["B", "6c", 0, 0, 0.2675], ["O", "3b", 0, 0, 0.5], ["O", "18f", 0.0314, 0.4011, 0.9362]], "relaxed_in": "r²SCAN", "starting_structure": "a calculated one from the Open Quantum Materials Database"}, "values": {"bulk_modulus_GPa": 101, "shear_modulus_GPa": 34.7, "young_modulus_GPa": 93.5, "poisson_ratio": 0.35, "elastically_stable": true, "elastic_constants_GPa": {"C11": 202, "C12": 66.5, "C13": 54.9, "C33": 160, "C44": 14.4, "C14": 10.3}, "density_g_per_cm3": 2.41, "hydrostatic_bulk_modulus_GPa": 100, "bulk_modulus_bounds_GPa": [100, 102], "shear_modulus_bounds_GPa": [24.3, 45.1], "universal_anisotropy_index": 4.3, "bulk_over_shear_modulus": 2.91, "young_moduli_along_x_y_z_GPa": [158, 158, 138], "linear_compressibilities_along_x_y_z_per_TPa": [2.85, 2.85, 4.3], "longitudinal_sound_speed_km_per_s": 7.82, "transverse_sound_speed_km_per_s": 3.8, "mean_sound_speed_km_per_s": 4.27, "debye_temperature_K": 539, "minimum_lattice_thermal_conductivity_W_per_m_K": 1.5}, "ground_state": {"method": "r²SCAN", "program": "dft", "energy_above_hull_meV_per_atom": 28, "magnetic_order": "none"}, "notes_on_the_results": {"notes": ["The crystal is so anisotropic that its polycrystal's shear modulus, and what follows from that, is only a rough guide.", "The remaining notes are on the crystal's structure and ground state.", "Another structure of this formula, one from the Materials Project in space group R-3c, lies 8 meV per atom below the crystal."]}, "run_times": {"this_property": ["r²SCAN relaxation in a fixed cell for the elastic constants, 4 runs (12 atoms, 108 k-points): from 8 s (5 steps) to 17 s (6 steps) on 16 vCPUs, summing to 50 s.", "r²SCAN relaxation in a fixed cell for the elastic constants (12 atoms, 108 k-points, 2 steps): 10 s on 4 vCPUs (Intel Xeon).", "Together these used 14 vCPU-minutes."]}}